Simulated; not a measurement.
{"formula": "Y2CoAl3", "space_group": "R-3m", "property": "orbital make-up of the electronic states", "method": {"name": "r²SCAN, with Löwdin's projections of the states", "program": "our DFT code", "known_error": "In our tests on 61 crystals, our DFT code and VASP agreed within 0.05 eV on a centre and 1 point on a share nine times in ten, but another choice of orbitals often changes a share by 10 to 60% of itself, and typically moves a centre by 0.1 eV, or by 0.3 for an early metal's d and 0.7 for a metal's p."}, "notes": ["Our DFT code projects the states on free atoms' orbitals, made orthogonal by Löwdin's method, and our own script averages over energy, so counts and shares are approximate.", "A shell's centre is the mean energy of the middle 80% of its filled states, over all its element's atoms, and its marks are the means around their 10% and 90% points. Its count includes its share of the bonds, so a formally empty shell has one too.", "Energies are from the Fermi level, and states are counted down to −12 eV, or −17 for Y 4d and Al 3p. A shell may have gaps between its marks, so its centre is a mean and needn't be a level. Weight in a distant band can pull a mark far out, and the centre too.", "Densities of states are of both spins, and are converged to about 5%, except beside narrow peaks and in dips. Those at the Fermi level are averaged over about 0.1 eV, so beside a steep edge they take in its tail.", "The rest of the states lies in shells that aren't named, such as most elements' outer s, or in no orbital, as between the atoms. Most metals' empty p shells aren't projected on, so their neighbours' counts and shares take in part of that weight.", "The d shell of Y is wide enough to take in part of the neighbours' states, so its weight in the filled states and at the Fermi level can be too high.", "The remaining notes are on the crystal's structure and ground state.", "r²SCAN puts the magnetic metals Cr, Fe and Co too low in energy beside many of their compounds, so one that has been made can seem unstable, most of all where that element is among its competing phases.", "r²SCAN can give a metal moments that are too large, or that the real one lacks, and can choose the wrong order."], "caution": "The crystal's structure or ground state is in some doubt; see the notes after the results.", "values": {"filled_shells": {"Y 4d": {"electrons_per_atom": 2.2, "centre_eV": -1.91, "lower_mark_eV": -5.2, "upper_mark_eV": -0.3}, "Co 3d": {"electrons_per_atom": 7.8, "centre_eV": -1.88, "lower_mark_eV": -3.2, "upper_mark_eV": -0.6}, "Al 3p": {"electrons_per_atom": 2.4, "centre_eV": -2.81, "lower_mark_eV": -6.4, "upper_mark_eV": -0.6}}, "states_at_the_fermi_level_per_eV_per_atom": 0.53, "mean_states_per_eV_per_atom_in_ranges_from_the_fermi_level": {"−1.5 to 0 eV": 0.83, "−0.3 to 0 eV": 0.64, "0 to 0.3 eV": 0.51, "0 to 1.5 eV": 0.65}, "shares_at_the_fermi_level_percent": {"Y 4d": 44, "Al 3p": 27, "Co 3d": 18, "the rest": 12}, "states_at_the_fermi_level_per_eV_per_atom_of_its_element": {"Y 4d": 0.7, "Co 3d": 0.56, "Al 3p": 0.29}}, "structure": {"cell": {"a": 5.476, "c": 13.165}, "sites": [["Y", "6c", 0, 0, 0.3747], ["Co", "3a", 0, 0, 0], ["Al", "9d", 0.5, 0, 0.5]], "relaxed_in": "r²SCAN", "starting_structure": "a calculated one from the Alexandria database"}, "ground_state": {"method": "r²SCAN", "program": "our DFT code", "energy_above_hull_meV_per_atom": 32, "magnetic_order": "antiferromagnetic"}, "notes_on_the_results": {"notes": ["Within 1.5 eV of the Fermi level the density of states, per eV and atom and averaged over about 0.1 eV, is highest (1.02) at −1.25 eV. Within 1.5 eV of the Fermi level it is lowest (0.47) at +0.15 eV.", "The remaining notes are on the crystal's structure and ground state.", "Another structure of this formula, one built by analogy with a form of Er₂CoAl₃, in space group P6_3/mmc, lies 19 meV per atom below the crystal."]}, "run_times": {"this_property": ["Our DFT code, r²SCAN single point with density of states (12 atoms, 8×8×8 k-mesh, 15×15×15 k-mesh for the density of states, spin-polarised): 2.4 min on 16 vCPUs (Intel Xeon)."]}}